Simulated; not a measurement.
{"formula": "Sr2CrWO6", "space_group": "I4/mmm", "property": "band gap and magnetic moments under pressure", "method": {"name": "r²SCAN+U (U = 1 eV on Cr and 3 eV on W), from cells of slightly less and more volume with the shape and atoms relaxed, at 0 K", "program": "dft", "known_error": "In our tests of r²SCAN on nine mostly stiff crystals without moments, the gap's dE/d ln V was on average 1.0 eV from the measured one and its dE/dP 7 meV per GPa, though a soft crystal's error per GPa can be many times that, and those tests say nothing of a magnet's slopes."}, "notes": ["The slopes leave out spin–orbit coupling, which can change them.", "The remaining notes are on the crystal's structure and ground state.", "The gap in r²SCAN+U may be too narrow, but a U on Mo or W can also open a gap in a crystal that is really a metal.", "The magnetic orders were compared without spin–orbit coupling, which is strong on W, and can change which is lowest.", "r²SCAN+U can choose the wrong magnetic order, or give one to a crystal that really has none."], "caution": "Some of these results are doubtful; see the notes after them.", "values": {"gap_slope_with_pressure_meV_per_GPa": -11.8, "gap_slope_with_log_volume_eV": 2.14, "least_direct_gap_slope_with_log_volume_eV": 1.96, "log_moment_slope_with_log_volume": 0.33, "hydrostatic_bulk_modulus_GPa": 182}, "structure": {"cell": {"a": 5.614, "c": 7.72}, "sites": [["Sr", "4d", 0, 0.5, 0.25], ["Cr", "2a", 0, 0, 0], ["W", "2b", 0, 0, 0.5], ["O", "4e", 0, 0, 0.2539], ["O", "8h", 0.2483, 0.2483, 0]], "relaxed_in": "r²SCAN+U (U = 1 eV on Cr and 3 eV on W)", "starting_structure": "a calculated one from the Materials Project"}, "ground_state": {"method": "r²SCAN+U", "program": "dft", "energy_above_hull_meV_per_atom": 18, "band_gap_eV": 0.84, "band_gap_with_spin_orbit_eV": 0.73, "magnetic_order": "antiferromagnetic"}, "notes_on_the_results": {"notes": ["With 2% less and more volume (steps of 0.02 in ln V), and the shape and atoms relaxed, in the same magnetic order, the pressure changes by +3.81 and −3.48 GPa, which is a bulk modulus of 182 GPa. Each 1% of volume changes a by 0.35% and c by 0.31%.", "The r²SCAN+U gap changes by −43 meV when squeezed and by +43 meV when stretched, so dE/d ln V is 2.14 eV and dE/dP is −11.8 meV per GPa.", "The least direct gap changes by −39 meV when squeezed and by +39 meV when stretched, so its dE/d ln V is 1.96 eV and its dE/dP is −10.8 meV per GPa.", "The integral of the spin density's size, which is 0.40 μB per atom, changes by −0.66% when squeezed and by +0.65% when stretched, so d ln m/d ln V is 0.33.", "Its elastic constants didn't settle whether the structure is mechanically stable, and these results are for it with its symmetry kept.", "The remaining notes are on the crystal's structure and ground state.", "The lowest calculated mixture of competing phases rests on the fitted energy of W, with which that metal's compounds are usually off by 0.1 eV for each of its atoms, and seldom by over 0.3. Alloys and other metal-rich compounds of W are left out in r²SCAN+U, and one of them might lower the mixture."]}, "run_times": {"this_property": ["r²SCAN+U relaxation in a fixed cell, 5 runs (20 atoms, 150 k-points, spin-polarised): from 14 s (1 step) to 19 s (3 steps) on 16 vCPUs (AMD EPYC), summing to 82 s.", "r²SCAN+U single point with band energies, 3 runs (20 atoms, 150 k-points, bands at 27 k-points, spin-polarised): 15 to 20 s each on 16 vCPUs (AMD EPYC), summing to 50 s.", "Together these used 35 vCPU-minutes."]}}